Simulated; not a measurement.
{"formula": "C15H10ClNOS2", "space_group": "P-1", "property": "spin–orbit splittings at the band edges", "method": {"name": "r²SCAN with spin–orbit coupling", "program": "dft", "known_error": "In our tests on 11 semiconductors with no atom heavier than tellurium, r²SCAN's split-off energies were typically 5% under the measured ones (in Carrier and Wei, arXiv:cond-mat/0403409), while its gaps are usually too narrow, and its spin splittings have had only one test against measurement (Sakano et al., arXiv:1205.3005)."}, "notes": ["The bands, and so the gap, were made self-consistent with spin–orbit coupling, with no atom moved.", "The crystal has an inversion, which with time reversal keeps every level twofold, so no band's spins are split.", "Coordinates of k are in the reciprocal axes of the conventional cell.", "The remaining notes are on the crystal's structure and ground state.", "In a crystal of molecules, the gap in r²SCAN+rVV10 was typically 35 to 45% narrower than by G₀W₀ in our tests."], "values": {"r²SCAN_gap_without_the_coupling_eV": 2.67, "r²SCAN_gap_with_the_coupling_eV": 2.67, "valence_top_at": "zone-boundary point k = (0, 0.5, 0)", "conduction_bottom_at": "zone-boundary point k = (0, 0, 0.5)", "valence_spin_splitting_meV": 0, "valence_spin_splitting_coefficient_α_eV_Å": 0, "conduction_spin_splitting_meV": 0, "conduction_spin_splitting_coefficient_α_eV_Å": 0}, "structure": {"cell": {"a": 8.046, "b": 7.914, "c": 10.525, "alpha": 91.27, "beta": 97.2, "gamma": 94.36}, "sites": [["C", "2i", 0.0042, 0.2261, 0.4986], ["C", "2i", 0.0865, 0.6328, 0.7372], ["C", "2i", 0.076, 0.406, 0.3254], ["C", "2i", 0.1184, 0.332, 0.4432], ["C", "2i", 0.1565, 0.8103, 0.5662], ["C", "2i", 0.1533, 0.9511, 0.1538], ["C", "2i", 0.2018, 0.7409, 0.6844], ["C", "2i", 0.195, 0.5274, 0.2681], ["C", "2i", 0.2091, 0.8665, 0.053], ["C", "2i", 0.2618, 0.9964, 0.2662], ["C", "2i", 0.2779, 0.3571, 0.0609], ["C", "2i", 0.3769, 0.8278, 0.0648], ["C", "2i", 0.3935, 0.2732, 0.9867], ["C", "2i", 0.428, 0.9576, 0.2809], ["C", "2i", 0.4858, 0.8737, 0.1793], ["H", "2i", 0.0411, 0.1729, 0.591], ["H", "2i", 0.0235, 0.9815, 0.1468], ["H", "2i", 0.1216, 0.5757, 0.8285], ["H", "2i", 0.1256, 0.8264, 0.9672], ["H", "2i", 0.1298, 0.5869, 0.1859], ["H", "2i", 0.2457, 0.8928, 0.5227], ["H", "2i", 0.2145, 0.0641, 0.3429], ["H", "2i", 0.2521, 0.6255, 0.3381], ["H", "2i", 0.3266, 0.7678, 0.7359], ["H", "2i", 0.4896, 0.0074, 0.6315], ["O", "2i", 0.132, 0.3707, 0.0181], ["N", "2i", 0.4497, 0.7445, 0.9734], ["S", "2i", 0.3172, 0.1915, 0.8335], ["S", "2i", 0.374, 0.4326, 0.2134], ["Cl", "2i", 0.3216, 0.3699, 0.5225]], "relaxed_in": "r²SCAN+rVV10", "starting_structure": "a measured one from the Crystallography Open Database"}, "ground_state": {"method": "r²SCAN+rVV10", "program": "dft", "energy_above_hull_meV_per_atom": 243, "magnetic_order": "none"}, "notes_on_the_results": {"notes": ["Without the coupling, neither edge is a threefold level that lies clear of the other bands, so no split-off energy is given.", "The remaining notes are on the crystal's structure and ground state.", "Its volume ends 7% smaller than in the measured structure from which it began. The calculation leaves out thermal and zero-point expansion."]}, "run_times": {"this_property": ["r²SCAN single point, 2 runs (60 atoms): 15 s (18 k-points) and 32 s (60 k-points) on 16 vCPUs (Intel Xeon).", "r²SCAN single point with band energies, 2 runs (60 atoms, 18 k-points): 25 s (bands at 43 k-points) and 69 s (bands at 65 k-points) on 16 vCPUs (Intel Xeon).", "r²SCAN+SOC single point with band energies (60 atoms, 18 k-points, with a search for the band edges over many further k-points): 57 s on 16 vCPUs (Intel Xeon).", "Together these used 53 vCPU-minutes."]}}